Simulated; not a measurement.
{"material": "amorphous SiO₂/largely crystalline HfO₂ with an oxide layer of 50% Ho and 50% Lu", "family": "dipole layers between amorphous silica and largely crystalline hafnia", "design": {"dopant": "Lu", "codopant": "Ho", "share": 50}, "added_cations_1e14_per_cm2": {"Ho": 3.63, "Lu": 3.63}, "method": "Learned potentials made this structure. NEP89 quenched the two films, and PET-MAD relaxed them, and then, with every mass set to 25 u, melted the middle of the stack at 5000 K, held it at 3200 K for 4.5 ps, cooled it to 1400 K in 9 ps and then to 100 K, and relaxed it. r²SCAN in our DFT code at 500 eV (PAW, Γ point, dipole correction) then relaxed it for up to 12 steps, towards 0.12 eV/Å. Atoms tagged 0 stayed where the potentials put them, and those tagged 2 moved as one body. The undoped stacks' and crystalline oxides' values were calculated beforehand in our DFT code, with the same PAW files. A threshold shift is the vacuum step of a blank, which is the same stack with a layer of HfO₂, less this stack's. The learned potential is poor for open 4f shells, so it melted Y in place of Ho, and only the DFT relaxation tells the two apart. There Ho is trivalent, with its 4f electrons held in the core, so their levels are left out of the gap.", "check_against_measurements": "This method missed its check: for six elements, differences between mean shifts were 0.32 V off, where 0.25 was allowed and predicting no change gives 0.44. That supports a large change's direction, and not its size. The other quantities are unchecked. No measured shift was compared for Ho. No measured shift was compared for Lu.", "limits": "There is no silicon channel, gate metal or fixed charge, and the layer was put at the interface by hand. The potentials have no explicit long-range electrostatics. PET-MAD's energies favour large dipoles more than r²SCAN's do, so it probably exaggerates differences between layers. The slab's free faces can set its gap. The melt's height is fixed by an assumed volume for each oxide, which the added thickness mostly repeats.", "note": "This is one small glass. Its step scatters from glass to glass by 0.6 to 1.2 V, depending on the layer, so only the mean of many is a prediction. A state's shares are as our DFT code divides it among the atoms, and another division would give other shares.", "caution": "Some of these results are doubtful; see the notes after them.", "zero_of_the_shifts": "The blank only adds HfO₂ to HfO₂, which should shift nothing, yet its vacuum step lies 0.26 ± 0.05 V from that of the stack with no layer, for an unknown cause. So the zero of these shifts is unsure by about that much, and those from the blank were mostly more negative than the measured ones. This layer's mean shift is negative from the blank and positive from the stack with no layer, so the calculation doesn't show which way it moves a threshold.", "threshold_shift_of_all_cells_V": {"mean": -0.219, "standard_error": 0.072, "cells": 128, "mean_from_the_stack_with_no_layer": 0.046}, "r2SCAN": {"vacuum_step_hafnia_less_silica_eV": -1.043, "slab_gap_eV": 4.04, "highest_filled_state_shares": {"O": 0.87, "Si": 0.01, "Hf": 0.02, "Ho": 0.0, "Lu": 0.1}, "lowest_empty_state_shares": {"O": 0.42, "Si": 0.0, "Hf": 0.57, "Ho": 0.0, "Lu": 0.0}, "threshold_shift_V": -0.96, "largest_force_left_eV_per_angstrom": 0.099, "dopants": {"Ho": {"effective_coordination_number": 4.97, "oxygen_bond_angstrom": 2.208, "share_of_its_oxygens_on_Si": 0.71, "share_of_its_oxygens_on_Hf": 0.35}, "Lu": {"effective_coordination_number": 5.91, "oxygen_bond_angstrom": 2.258, "share_of_its_oxygens_on_Si": 0.57, "share_of_its_oxygens_on_Hf": 0.43}}, "Si_O_Si_bridges": 39, "oxygens_on_one_Si": 17, "O_O_bonds": 0}, "structure_from_the_learned_potentials": {"cell_angstrom": [10.5, 10.5, 30.0], "elements": "O O Si O Si Si Si O O O O Si O O O O O O O Si O Si O Si O Si Si O O Si O Si O O O O O Si O O Si O Si Si O O Si O O O O Si Si O O O Si O Si O O O O O O O O Si O Si Si O Hf O O Hf O Hf O O Hf O Hf O O O O O Hf Hf O O Hf O O O O Hf O O Hf O O O O O O O Hf Hf O O O O Hf O Hf O Hf Hf O O Hf Hf Hf O O Hf O O Hf O Hf O O O O Hf O Hf O O O O Ho Ho O O Ho Lu Lu O O O Lu O Lu O O Ho O O O O", "tags": "01110001101101101001010101101101101111000100010111111011000110001001110122111111122221211221121121211211112212212122222112221121222221112211212111111111111111111111", "positions_angstrom": [[1.367, 3.552, 9.368], [0.311, 4.633, 11.458], [6.716, 5.104, 9.964], [1.851, 2.213, 17.795], [2.68, 0.043, 7.573], [1.785, 3.06, 7.872], [7.221, 2.867, 6.257], [6.703, 6.173, 14.847], [0.329, 10.098, 14.811], [1.906, 1.447, 7.805], [2.587, 8.785, 13.849], [5.274, 6.498, 14.202], [5.672, 4.278, 8.96], [0.685, 6.88, 14.425], [5.382, 7.77, 13.188], [3.459, 10.0, 8.919], [6.086, 0.678, 15.414], [0.466, 3.497, 6.947], [2.461, 7.602, 8.899], [1.546, 7.644, 13.303], [6.526, 1.433, 5.856], [1.532, 3.269, 13.742], [8.234, 2.994, 7.609], [7.591, 10.099, 10.853], [9.153, 5.465, 6.879], [5.576, 7.8, 11.537], [10.182, 3.924, 15.856], [6.089, 9.77, 7.09], [7.213, 1.154, 11.118], [5.404, 1.69, 14.281], [8.081, 5.749, 9.197], [0.168, 9.49, 11.233], [9.081, 9.798, 11.316], [5.876, 3.805, 6.47], [0.007, 3.872, 13.985], [1.077, 4.602, 16.388], [6.074, 6.388, 10.839], [1.593, 3.778, 10.95], [10.291, 7.312, 8.192], [7.688, 7.738, 7.667], [4.943, 3.433, 7.78], [2.602, 4.441, 13.91], [8.811, 6.591, 8.0], [9.366, 3.856, 6.727], [3.839, 0.305, 6.425], [2.559, 6.631, 12.529], [5.399, 0.698, 6.822], [4.32, 0.742, 13.544], [3.044, 4.482, 11.235], [8.696, 5.505, 12.74], [4.916, 8.848, 17.122], [9.624, 4.28, 12.521], [7.37, 2.563, 11.886], [5.242, 8.067, 8.88], [6.977, 3.889, 11.028], [1.628, 2.66, 12.222], [3.756, 8.474, 9.451], [8.5, 3.417, 5.337], [6.584, 8.789, 8.257], [4.086, 8.266, 11.02], [0.504, 8.177, 12.157], [1.533, 9.385, 7.276], [3.312, 3.668, 7.57], [7.314, 9.8, 9.306], [6.553, 2.387, 13.294], [0.505, 9.265, 9.669], [5.182, 1.82, 8.012], [9.453, 9.337, 15.316], [9.101, 10.342, 16.542], [3.284, 5.237, 12.662], [1.046, 8.33, 8.455], [1.052, 0.194, 11.732], [8.355, 9.479, 23.128], [4.857, 0.415, 24.656], [1.538, 7.153, 20.671], [1.379, 8.695, 19.147], [10.416, 7.355, 18.777], [1.139, 3.339, 19.295], [8.353, 4.709, 21.04], [9.9, 2.432, 16.299], [10.204, 0.663, 20.594], [10.102, 5.347, 22.847], [1.35, 4.228, 23.132], [3.105, 0.091, 22.844], [3.103, 5.339, 22.838], [1.368, 4.645, 20.969], [10.105, 0.096, 22.836], [1.465, 1.878, 20.625], [5.154, 3.597, 19.161], [6.604, 6.815, 24.229], [1.352, 0.413, 24.657], [3.014, 10.17, 19.099], [3.06, 5.828, 20.43], [1.35, 2.855, 24.607], [2.673, 6.843, 18.352], [7.495, 3.142, 17.445], [4.849, 2.857, 24.61], [4.489, 6.947, 17.683], [3.102, 2.813, 22.65], [8.317, 7.207, 20.528], [4.323, 0.248, 17.754], [8.352, 5.667, 24.663], [9.728, 2.283, 19.459], [0.099, 10.296, 18.887], [1.854, 2.2, 14.861], [6.879, 2.574, 19.927], [10.103, 8.07, 22.65], [6.603, 8.068, 22.646], [6.689, 6.192, 20.737], [10.104, 6.817, 24.235], [4.854, 5.666, 24.652], [4.86, 4.701, 21.009], [10.105, 2.82, 22.649], [6.272, 0.169, 18.669], [3.104, 6.812, 24.225], [3.104, 8.065, 22.641], [10.105, 1.563, 24.23], [6.605, 0.096, 22.839], [6.605, 1.561, 24.234], [3.105, 0.697, 20.839], [1.339, 9.84, 21.061], [8.355, 0.414, 24.656], [1.354, 9.478, 23.128], [3.104, 1.562, 24.235], [6.424, 0.722, 20.593], [4.935, 6.913, 19.692], [8.353, 8.109, 24.602], [10.132, 6.295, 20.457], [4.853, 8.107, 24.6], [8.356, 2.855, 24.604], [4.853, 4.224, 23.131], [6.605, 5.343, 22.84], [8.354, 4.23, 23.134], [6.739, 5.098, 19.047], [8.426, 8.926, 14.155], [10.14, 4.796, 18.991], [1.356, 8.107, 24.601], [4.855, 9.478, 23.128], [3.087, 4.255, 19.083], [8.358, 3.764, 19.201], [1.356, 5.666, 24.658], [8.307, 0.009, 20.967], [6.599, 2.817, 22.653], [9.53, 7.887, 16.113], [4.471, 9.303, 14.935], [6.587, 4.28, 15.934], [3.241, 0.261, 16.102], [4.696, 2.276, 17.657], [7.516, 1.022, 17.072], [8.786, 6.826, 14.37], [3.152, 3.338, 16.481], [4.524, 1.919, 20.251], [8.947, 4.963, 15.79], [4.855, 10.006, 21.112], [0.771, 0.538, 16.824], [8.939, 2.841, 12.237], [0.752, 6.915, 16.72], [6.598, 9.031, 11.541], [4.293, 6.967, 15.397], [2.008, 0.355, 13.553], [1.496, 8.87, 17.156], [4.857, 4.948, 17.202], [4.81, 5.316, 13.18], [4.897, 3.02, 15.078]]}, "structure_after_r2SCAN": {"cell_angstrom": [10.5, 10.5, 30.0], "elements": "O O Si O Si Si Si O O O O Si O O O O O O O Si O Si O Si O Si Si O O Si O Si O O O O O Si O O Si O Si Si O O Si O O O O Si Si O O O Si O Si O O O O O O O O Si O Si Si O Hf O O Hf O Hf O O Hf O Hf O O O O O Hf Hf O O Hf O O O O Hf O O Hf O O O O O O O Hf Hf O O O O Hf O Hf O Hf Hf O O Hf Hf Hf O O Hf O O Hf O Hf O O O O Hf O Hf O O O O Ho Ho O O Ho Lu Lu O O O Lu O Lu O O Ho O O O O", "tags": "01110001101101101001010101101101101111000100010111111011000110001001110122111111122221211221121121211211112212212122222112221121222221112211212111111111111111111111", "positions_angstrom": [[1.367, 3.552, 9.368], [0.258, 4.624, 11.424], [6.71, 5.112, 9.969], [1.743, 2.234, 17.74], [2.68, 0.043, 7.573], [1.785, 3.06, 7.872], [7.221, 2.867, 6.257], [6.625, 6.2, 14.841], [0.266, 10.107, 14.75], [1.906, 1.447, 7.805], [2.543, 8.822, 13.828], [5.206, 6.543, 14.186], [5.672, 4.278, 8.96], [0.64, 6.897, 14.397], [5.349, 7.804, 13.176], [3.459, 10.0, 8.919], [6.025, 0.722, 15.406], [0.466, 3.497, 6.947], [2.461, 7.602, 8.899], [1.502, 7.678, 13.291], [6.526, 1.433, 5.856], [1.477, 3.294, 13.724], [8.234, 2.994, 7.609], [7.58, 10.116, 10.852], [9.153, 5.465, 6.879], [5.571, 7.814, 11.533], [10.065, 3.925, 15.786], [6.089, 9.77, 7.09], [7.148, 1.157, 11.115], [5.331, 1.705, 14.257], [8.081, 5.749, 9.197], [0.159, 9.532, 11.222], [9.081, 9.867, 11.291], [5.876, 3.805, 6.47], [-0.059, 3.872, 13.95], [0.95, 4.604, 16.334], [6.065, 6.396, 10.837], [1.562, 3.788, 10.948], [10.291, 7.312, 8.192], [7.688, 7.738, 7.667], [4.943, 3.433, 7.78], [2.523, 4.486, 13.894], [8.811, 6.591, 8.0], [9.366, 3.856, 6.727], [3.839, 0.305, 6.425], [2.509, 6.668, 12.5], [5.399, 0.698, 6.822], [4.268, 0.732, 13.523], [3.001, 4.511, 11.229], [8.64, 5.504, 12.694], [4.844, 8.888, 17.068], [9.572, 4.277, 12.489], [7.321, 2.564, 11.884], [5.242, 8.067, 8.88], [6.947, 3.894, 11.026], [1.596, 2.677, 12.213], [3.756, 8.474, 9.451], [8.5, 3.417, 5.337], [6.584, 8.789, 8.257], [4.085, 8.284, 11.015], [0.465, 8.222, 12.152], [1.533, 9.385, 7.276], [3.312, 3.668, 7.57], [7.314, 9.8, 9.306], [6.497, 2.409, 13.29], [0.505, 9.265, 9.669], [5.182, 1.82, 8.012], [9.381, 9.356, 15.252], [9.033, 10.354, 16.477], [3.226, 5.274, 12.651], [1.046, 8.33, 8.455], [1.064, 0.23, 11.7], [8.264, 9.527, 23.054], [4.766, 0.462, 24.581], [1.458, 7.181, 20.618], [1.304, 8.725, 19.095], [10.329, 7.393, 18.736], [1.032, 3.36, 19.237], [8.271, 4.735, 20.968], [9.767, 2.438, 16.244], [10.119, 0.694, 20.519], [10.011, 5.394, 22.772], [1.259, 4.275, 23.058], [3.014, 0.139, 22.769], [3.012, 5.386, 22.763], [1.269, 4.677, 20.895], [10.014, 0.144, 22.761], [1.374, 1.909, 20.567], [5.076, 3.619, 19.091], [6.514, 6.862, 24.154], [1.262, 0.461, 24.582], [2.933, 10.204, 19.023], [2.969, 5.86, 20.334], [1.259, 2.903, 24.532], [2.607, 6.862, 18.296], [7.365, 3.18, 17.379], [4.758, 2.904, 24.536], [4.422, 6.988, 17.621], [3.011, 2.86, 22.576], [8.23, 7.227, 20.477], [4.259, 0.286, 17.7], [8.261, 5.714, 24.588], [9.622, 2.311, 19.396], [0.028, 10.333, 18.821], [1.79, 2.219, 14.838], [6.797, 2.608, 19.857], [10.012, 8.117, 22.575], [6.512, 8.116, 22.571], [6.6, 6.22, 20.674], [10.013, 6.864, 24.16], [4.763, 5.713, 24.577], [4.766, 4.738, 20.935], [10.014, 2.868, 22.574], [6.218, 0.232, 18.583], [3.014, 6.859, 24.151], [3.013, 8.112, 22.567], [10.014, 1.611, 24.156], [6.514, 0.143, 22.764], [6.514, 1.609, 24.159], [3.019, 0.725, 20.765], [1.258, 9.873, 20.992], [8.264, 0.461, 24.582], [1.263, 9.526, 23.053], [3.013, 1.609, 24.16], [6.343, 0.757, 20.515], [4.851, 6.945, 19.631], [8.262, 8.156, 24.527], [10.042, 6.318, 20.4], [4.762, 8.154, 24.525], [8.265, 2.903, 24.53], [4.762, 4.271, 23.057], [6.514, 5.39, 22.766], [8.263, 4.278, 23.059], [6.653, 5.132, 18.982], [8.355, 8.948, 14.09], [10.05, 4.832, 18.908], [1.265, 8.155, 24.526], [4.764, 9.525, 23.053], [2.985, 4.274, 18.998], [8.266, 3.807, 19.121], [1.265, 5.713, 24.583], [8.22, 0.044, 20.9], [6.508, 2.864, 22.578], [9.448, 7.902, 16.052], [4.404, 9.341, 14.911], [6.458, 4.278, 15.856], [3.165, 0.27, 16.058], [4.588, 2.319, 17.594], [7.479, 1.068, 17.01], [8.697, 6.836, 14.324], [3.046, 3.379, 16.456], [4.439, 1.945, 20.175], [8.826, 4.952, 15.696], [4.767, 10.046, 21.033], [0.712, 0.54, 16.765], [8.892, 2.833, 12.222], [0.656, 6.919, 16.693], [6.615, 9.02, 11.534], [4.211, 7.022, 15.358], [1.963, 0.378, 13.543], [1.418, 8.876, 17.108], [4.787, 4.99, 17.131], [4.75, 5.348, 13.177], [4.782, 3.035, 15.018]]}, "notes_on_the_results": {"known_limit": "Where our DFT code holds a lanthanide's 4f shell in the core, it uses pslibrary's PAW files with an added f projector. That projector was set by agreement with VASP, so a repeat in VASP isn't wholly independent. "}, "run_times": ["melt and quench of 2 cells with the learned potential PET-MAD, 64 runs (164 atoms): 3,390 to 8,119 s each on 4 vCPUs (AMD EPYC).", "r²SCAN relaxation in our DFT code, 128 runs (164 atoms): 139 to 1,400 s each on 16 vCPUs (AMD EPYC, Intel Xeon).", "HSE06 single point in our DFT code, 4 runs (164 atoms): 642 to 1,086 s each on 16 vCPUs (AMD EPYC, Intel Xeon)."]}